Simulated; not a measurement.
{"formula": "MgHgSe2", "space_group": "P-4m2", "property": "point defect", "of": {"defect": "Se vacancy"}, "method": {"name": "DD-RSH-CAM supercell at one k-point, with the atoms held where r²SCAN+rVV10 left them after a search in PBEsol, and corrected for its size", "program": "VASP 6.6.1, with our DFT code for the band gap and the permittivities, and pydefect 0.10.1 for the correction", "known_error": "Seven anion vacancies' levels were 0.2 eV from measured ones on average."}, "notes": ["Charges from +2 to −2 were calculated, in a supercell of 48 atoms whose images lie 11.3 Å apart. There, at one mean-value k-point, away from Γ, VASP relaxed 15 defect structures with PBEsol, and then, with r²SCAN+rVV10, the best at each charge that the defect held. A relaxation stops, often at its first step in the second functional, once it is predicted to gain under 4 meV more in the first or 8 meV in the second, and that gain is counted. One that runs out of steps may have up to 50 meV left. The size correction (after Kumagai and Oba) uses a static permittivity of 10.6 to 14.7 by axis.", "The remaining notes are on the crystal's structure and ground state.", "Without spin–orbit coupling, a narrow gap in r²SCAN+rVV10 of a compound of Sb, Te, Hg or Tl can be too wide as well as too narrow."], "caution": "Some of these results are doubtful; see the notes after them.", "values": {"host_band_gap_eV": 1.99, "stable_charges": [2, 0], "transition_levels": [{"charges": "+2/0", "above_valence_band_eV": 1.44, "below_conduction_band_eV": 0.55}]}, "structure": {"cell": {"a": 4.298, "c": 5.941}, "sites": [["Mg", "1a", 0, 0, 0], ["Hg", "1c", 0.5, 0.5, 0.5], ["Se", "2g", 0, 0.5, 0.2355]], "relaxed_in": "r²SCAN+rVV10", "starting_structure": "a guess, made by putting other elements into a structure that a learned potential had relaxed, and scaling its cell"}, "ground_state": {"method": "r²SCAN+rVV10", "program": "our DFT code", "energy_above_hull_meV_per_atom": 37, "magnetic_order": "none"}, "notes_on_the_results": {"notes": ["VASP then ran DD-RSH-CAM on five of the defect's structures and on the perfect cell, with the atoms held. Those are the states that were stable in r²SCAN or might become so, and the hybrid hasn't tested any other charge. The valence-band top is the perfect cell's highest level, moved by r²SCAN's step from its k-point to the true top, and the gap of 2.0 eV is DD-RSH-CAM's by our DFT code. These values leave out spin–orbit coupling, which narrows the ground state's gap by 0.10 eV. DD-RSH-CAM's share of exact exchange falls from 100% at short range to 15% at long range, which is the inverse of the crystal's electronic permittivity, and is half way between at 0.4 Å.", "As the Fermi level rises through the gap, the defect's charge goes from +2 to 0. (+2/0) lies 1.44 eV above the valence-band top and 0.55 eV below the conduction-band bottom. It takes more than one electron at once (negative U), and there the charge +1 lies 0.51 eV higher by a hydrogen-like estimate. No negative state was found to be stable in the gap (though the crossing (0/−2) lies only 0.20 eV inside the conduction band).", "Counting from the valence-band top, the study from r²SCAN+rVV10's energies, in HSE06's gap of 1.5 eV, has (+2/0) at 0.83 eV. That puts (+2/0) 0.68 eV below HSE06's conduction-band bottom.", "At a charge of +2, its 2 nearest Mg (at first 2.56 Å away) move about 0.6 Å outwards, and its 2 nearest Hg (at first 2.66 Å away) move about 0.65 Å outwards. At a charge of 0, its 2 nearest Mg (at first 2.56 Å away) move about 0.2 Å outwards, and its 2 nearest Hg (at first 2.66 Å away) move about 0.85 Å inwards.", "Another form of this crystal is 2 meV per atom lower, so this one may be unstable to a distortion that this supercell can't hold."]}, "run_times": {"this_property": ["Our DFT code, r²SCAN DFPT permittivity and Born charges with their ground state (4 atoms, 192 k-points, 800-point k-mesh for the density and further k-points of its own for the field's response): 47 s on 4 vCPUs (AMD EPYC).", "Our DFT code, RPA@r²SCAN dielectric matrix at one q-point with its ground state (4 atoms, 4 k-points, 985 empty bands, 150 eV screening cutoff): 5 s on 16 vCPUs (AMD EPYC).", "Our DFT code, DD-RSH-CAM single point (4 atoms, 245 k-points): 36 s on 16 vCPUs (Intel Xeon).", "Our DFT code, DD-RSH-CAM's screened stand-in single point with band energies (4 atoms, 245 k-points, bands at 3 k-points): 56 s on 16 vCPUs (Intel Xeon).", "Our DFT code, r²SCAN single point, 2 runs (4 atoms): 6 s (96 k-points) and 11 s (360 k-points) on 4 vCPUs (AMD EPYC).", "Our DFT code, r²SCAN single point with band energies, 2 runs (4 atoms, 96 k-points): 6 s (bands at 3 k-points) and 12 s (bands at 78 k-points) on 4 vCPUs (AMD EPYC).", "Our DFT code, HSE06 single point with band energies (4 atoms, 245 k-points, bands at 3 k-points): 43 s on 16 vCPUs (AMD EPYC).", "Our DFT code, r²SCAN single point with band energies (4 atoms, 245 k-points, bands at 4 k-points): 6 s on 4 vCPUs (AMD EPYC).", "Our DFT code, r²SCAN DFPT Γ-point phonons, permittivity and Born charges with their ground state (4 atoms, 192 k-points, 800-point k-mesh for the density and further k-points of its own for the field's response): 79 s on 4 vCPUs (AMD EPYC).", "Our DFT code, r²SCAN DFPT Γ-point phonons with their ground state (4 atoms, 768 k-points): 23 s on 16 vCPUs (AMD EPYC).", "pydefect, finite-size charge corrections, 22 runs: 2 to 4 s each on 4 vCPUs, summing to 53 s.", "Its runs, timed or not, include those on the perfect crystal, and the semilocal search for the defect's structures."]}}